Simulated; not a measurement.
{"formula": "SrHf7O15", "space_group": "P1", "property": "spin–orbit splittings at the band edges", "method": {"name": "r²SCAN with spin–orbit coupling", "program": "dft", "known_error": "In our tests on 11 semiconductors with no atom heavier than tellurium, r²SCAN's split-off energies were typically 5% under the measured ones (in Carrier and Wei, arXiv:cond-mat/0403409), while its gaps are usually too narrow, and its spin splittings have had only one test against measurement (Sakano et al., arXiv:1205.3005)."}, "notes": ["The bands, and so the gap, were made self-consistent with spin–orbit coupling, with no atom moved.", "Coordinates of k are in the reciprocal axes of the conventional cell.", "The remaining notes are on the crystal's structure and ground state.", "The gap in r²SCAN is typically 20 to 30% too narrow, by our tests."], "structure": {"cell": {"a": 7.167, "b": 7.447, "c": 10.367, "alpha": 86.03, "beta": 89.55, "gamma": 89.54}, "sites": [["Sr", "1a", -0.0035, 0.0018, 0.0005], ["Sr", "1a", 0.0024, 0.4972, 0.4679], ["Hf", "1a", 0.0019, 0.0078, 0.518], ["Hf", "1a", 0.241, 0.7172, 0.7287], ["Hf", "1a", 0.2405, 0.2524, 0.737], ["Hf", "1a", 0.2528, 0.2745, 0.2305], ["Hf", "1a", 0.2757, 0.7724, 0.274], ["Hf", "1a", 0.4953, 0.5311, 0.9978], ["Hf", "1a", 0.4997, 0.996, 0.5149], ["Hf", "1a", 0.5021, 0.5091, 0.4995], ["Hf", "1a", 0.4999, 0.9937, 0.0109], ["Hf", "1a", 0.7317, 0.7188, 0.2373], ["Hf", "1a", 0.7471, 0.7147, 0.7347], ["Hf", "1a", 0.7452, 0.2099, 0.2613], ["Hf", "1a", 0.7558, 0.2478, 0.7365], ["Hf", "1a", 0.9976, 0.4767, 0.9803], ["O", "1a", 0.0377, 0.2087, 0.3583], ["O", "1a", 0.2219, 0.5033, 0.0971], ["O", "1a", 0.2384, 0.9037, 0.4369], ["O", "1a", 0.2582, 0.994, 0.6657], ["O", "1a", 0.2578, 0.4975, 0.6154], ["O", "1a", 0.269, 0.0138, 0.1589], ["O", "1a", 0.2937, 0.4884, 0.8562], ["O", "1a", 0.3025, 0.5002, 0.3492], ["O", "1a", 0.3049, 0.1148, 0.9039], ["O", "1a", 0.4637, 0.1778, 0.3578], ["O", "1a", 0.4735, 0.7347, 0.1278], ["O", "1a", 0.4972, 0.7335, 0.621], ["O", "1a", 0.5021, 0.248, 0.6177], ["O", "1a", 0.5009, 0.7824, 0.8769], ["O", "1a", 0.526, 0.2922, 0.1151], ["O", "1a", 0.5351, 0.7601, 0.3806], ["O", "1a", 0.6934, 0.4733, 0.8561], ["O", "1a", 0.7004, 0.0959, 0.8988], ["O", "1a", 0.7093, 0.4596, 0.3447], ["O", "1a", 0.7208, 0.9797, 0.1567], ["O", "1a", 0.7373, 0.9847, 0.6608], ["O", "1a", 0.7428, 0.5002, 0.616], ["O", "1a", 0.7609, 0.0169, 0.417], ["O", "1a", 0.7812, 0.5993, 0.0723], ["O", "1a", 0.9575, 0.2725, 0.122], ["O", "1a", 0.9941, 0.7526, 0.6166], ["O", "1a", 0.9979, 0.2269, 0.6204], ["O", "1a", 0.9999, 0.7235, 0.8607], ["O", "1a", 0.9981, 0.2902, 0.8463], ["O", "1a", 0.9986, 0.7386, 0.2796]], "relaxed_in": "r²SCAN", "starting_structure": "a calculated one from the Open Quantum Materials Database"}, "values": {"r²SCAN_gap_without_the_coupling_eV": 4.79, "r²SCAN_gap_with_the_coupling_eV": 4.77, "valence_top_at": "zone-boundary point k = (0.5, 0.5, 0)", "conduction_bottom_at": "near k = (0.44, −0.42, 0)", "valence_spin_splitting_meV": 0, "valence_spin_splitting_coefficient_α_eV_Å": "under 0.05", "conduction_spin_splitting_meV": 24, "conduction_spin_splitting_coefficient_α_eV_Å": 0.15}, "ground_state": {"method": "r²SCAN", "program": "dft", "energy_above_hull_meV_per_atom": 79, "magnetic_order": "none"}, "notes_on_the_results": {"notes": ["Without the coupling, neither edge is a threefold level that lies clear of the other bands, so no split-off energy is given.", "Spins at the valence edge: the band's two branches lie within 1 meV of each other. Near the zone-boundary point k = (0.5, 0.5, 0) they have no splitting that is linear in k, or one with a coefficient under 0.05 eV Å. The fit gives about 0.040, which is too small to be resolved here.", "Spins at the conduction edge: the band's two branches lie 24 meV apart. The edge lies 0.090 Å⁻¹ from the zone-boundary point k = (0.5, 0.5, 0), where time reversal makes them meet, and 7.6 meV lower than the band there. Near that point they part by 2αk, with a linear coefficient α of 0.15 eV Å along [3 −2 0] and next to nothing across it. The spins keep mostly to one axis, roughly along [0 3 −1]. Their component along it makes up 93% of their squared length, with each direction of k weighted by its splitting squared. Rashba's pattern makes up 30% of the spins' squared length, with the same weights."]}, "run_times": {"this_property": ["r²SCAN+SOC single point with band energies (46 atoms, 18 k-points, with a search for the band edges over many further k-points): 4.9 min on 16 vCPUs (AMD EPYC)."]}}